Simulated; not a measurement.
{"formula": "InClF2", "space_group": "P4_2/mnm", "property": "spin–orbit splittings at the band edges", "method": {"name": "r²SCAN with spin–orbit coupling", "program": "dft", "known_error": "In our tests on 11 semiconductors with no atom heavier than tellurium, r²SCAN's split-off energies were typically 5% under the measured ones (in Carrier and Wei, arXiv:cond-mat/0403409), while its gaps are usually too narrow, and its spin splittings have had only one test against measurement (Sakano et al., arXiv:1205.3005)."}, "notes": ["The bands, and so the gap, were made self-consistent with spin–orbit coupling, with no atom moved.", "The crystal has an inversion, which with time reversal keeps every level twofold, so no band's spins are split.", "The remaining notes are on the crystal's structure and ground state.", "The gap of a halide in r²SCAN is typically 25 to 35% too narrow, by our tests."], "values": {"r²SCAN_gap_without_the_coupling_eV": 3.38, "r²SCAN_gap_with_the_coupling_eV": 3.38, "valence_top_at": "A", "conduction_bottom_at": "Γ", "valence_spin_splitting_meV": 0, "valence_spin_splitting_coefficient_α_eV_Å": 0, "conduction_spin_splitting_meV": 0, "conduction_spin_splitting_coefficient_α_eV_Å": 0}, "structure": {"cell": {"a": 5.134, "c": 10.736}, "sites": [["In", "4e", 0, 0, 0.1726], ["Cl", "4f", 0.2324, 0.2324, 0], ["F", "8j", 0.2132, 0.2132, 0.3035]], "relaxed_in": "r²SCAN", "starting_structure": "a calculated one, made by putting other elements into a structure from the Materials Project or the Crystallography Open Database and relaxing it with the learned potential PET-OMat"}, "ground_state": {"method": "r²SCAN", "program": "dft", "energy_above_hull_meV_per_atom": 11, "magnetic_order": "none"}, "notes_on_the_results": {"notes": ["Without the coupling, neither edge is a threefold level that lies clear of the other bands, so no split-off energy is given."]}, "run_times": {"this_property": ["r²SCAN+SOC single point with band energies (16 atoms, 75 k-points, with a search for the band edges over many further k-points): 10 s on 16 vCPUs (AMD EPYC)."]}}